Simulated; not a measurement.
{"formula": "AgInS2", "space_group": "I-42d", "property": "point defect", "of": {"defect": "S vacancy"}, "method": {"name": "HSE06 supercell at one k-point, with the atoms relaxed from where r²SCAN left them after a search in PBEsol, and corrected for its size, with r²SCAN's changes of energy in a larger supercell of 96 atoms", "program": "VASP 6.6.1, with our DFT code for the band gap and the permittivities, and pydefect 0.10.1 for the correction", "known_error": "Seven anion vacancies' levels were 0.5 eV from measured ones on average; those tests had no larger supercell and no relaxation in the hybrid."}, "notes": ["Charges from +2 to 0 were calculated, in a supercell of 48 atoms whose images lie 10.9 Å apart. There, at one mean-value k-point, away from Γ, VASP relaxed seven defect structures with PBEsol, and then, with r²SCAN, the best at each charge that the defect held. A relaxation stops, often at its first step in the second functional, once it is predicted to gain under 4 meV more in the first or 8 meV in the second, and that gain is counted. One that runs out of steps may have up to 50 meV left. The size correction (after Kumagai and Oba) uses a static permittivity of 9.5 to 10.1 by axis.", "The remaining notes are on the crystal's structure and ground state.", "r²SCAN puts Cu's and Ag's filled d levels too high, so such a compound's gap is typically 0.6 to 1.1 eV too narrow, and can close."], "caution": "Some of these results are doubtful; see the notes after them.", "structure": {"cell": {"a": 5.897, "c": 11.328}, "sites": [["Ag", "4a", 0, 0, 0], ["In", "4b", 0, 0, 0.5], ["S", "8d", 0.2618, 0.25, 0.125]], "relaxed_in": "r²SCAN", "starting_structure": "a measured one from the Crystallography Open Database"}, "values": {"host_band_gap_eV": 1.53, "stable_charges": [2, 0], "further_charges_may_be_stable": true, "transition_levels": [{"charges": "+2/0", "above_valence_band_eV": 0.58, "below_conduction_band_eV": 0.95}]}, "ground_state": {"method": "r²SCAN", "program": "our DFT code", "energy_above_hull_meV_per_atom": 0, "magnetic_order": "none"}, "notes_on_the_results": {"notes": ["VASP then relaxed the perfect cell and four of the defect's structures in HSE06, on the same lattice. The perfect cell's atoms moved by up to 0.02 Å, which gained 0.03 eV, and the defect's structures were given the same moves beforehand. The valence-band top is the perfect cell's highest level, moved by r²SCAN's step from its k-point to the true top. The gap of 1.53 eV is HSE06's by our DFT code on r²SCAN's structure, plus the 0.06 eV by which relaxing widened it at the cell's k-point.", "With r²SCAN, VASP also relaxed the states that are stable or nearly so in a larger supercell, of 96 atoms whose images lie 13.7 Å apart, and corrected them likewise. That changed their energies by +0.06 eV at +2, +0.05 eV at +1 and +0.07 eV at 0. HSE06 wasn't run in that cell, and its energies at those charges are given the same changes.", "As the Fermi level rises through the gap, the defect's charge goes from +2 to 0. (+2/0) lies 0.58 eV above the valence-band top and 0.95 eV below the conduction-band bottom. It takes more than one electron at once (negative U), and there the charge +1 lies 0.49 eV higher. No negative state was found to be stable in the gap.", "Counting from the valence-band top, the study from r²SCAN's energies, in HSE06's gap of 1.47 eV on r²SCAN's structure, has (+2/0) at 0.45 eV.", "At a charge of +2, its 2 nearest In (at first 2.47 Å away) move about 0.8 Å outwards, and its 2 nearest Ag (at first 2.57 Å away) move about 0.6 Å outwards. At a charge of 0, its 2 nearest In (at first 2.47 Å away) move about 0.45 Å inwards, and its 2 nearest Ag (at first 2.57 Å away) move about 0.6 Å outwards.", "The defect's own relaxation in HSE06 gained 0.05 eV at +2, 0.05 eV at +1 and 0.01 eV at 0.", "The following capture's numbers are only for information, and aren't settled, since one of its two states isn't counted as stable. At a charge of +1 the defect can capture a hole from the valence-band top, which frees 1.07 eV. The atoms then move, by 11.0 amu^½ Å in mass-weighted distance, and give 1.03 eV to phonons, so the emission peaks at 0.04 eV. Of that relaxation, 0.12 eV is the correction for the cell's size, mostly for the ions' polarisation beyond it. The motion and its forces are only those within the cell. By the forces that set off that motion, the phonons' mean energy is 16 meV, and so the Huang–Rhys factor is 64. That makes the band 0.30 eV wide at half its height in the cold, and 0.55 eV at 300 K. The two states' parabolas cross 0.00 eV up, which is the classical barrier to capture without light. Any error in HSE06's gap passes into these energies. This capture is at the level (+2/+1), 1.07 eV above the valence-band top and 0.46 eV below the conduction-band bottom. That isn't among the levels above, since the state at a charge of +1 misses being stable by 0.49 eV where it comes nearest. In that state, with one unpaired electron and 49% of the atoms' spin on one In, its 2 nearest In (at first 2.47 Å away) move by up to 0.7 Å outwards and 0.2 Å inwards, and its 2 nearest Ag (at first 2.57 Å away) move about 0.5 Å outwards.", "No run was made at a negative charge, since the search stops where PBEsol shows no level of the defect's own for more electrons, so such a state isn't ruled out."]}, "run_times": {"this_property": ["Our DFT code, r²SCAN single point (8 atoms, 75 k-points): 8 s on 4 vCPUs (Intel Xeon).", "Our DFT code, HSE06 single point with band energies (8 atoms, 75 k-points, bands at 2 k-points): 42 s on 16 vCPUs (AMD EPYC).", "Our DFT code, r²SCAN single point with band energies (8 atoms, 5×5×5 k-mesh, bands at 4 k-points): 10 s on 4 vCPUs (AMD EPYC).", "Our DFT code, r²SCAN DFPT Γ-point phonons, permittivity and Born charges with their ground state (8 atoms, 147 k-points, further k-points of its own for the field's response): 46 s on 16 vCPUs (Intel Xeon).", "pydefect, finite-size charge corrections, 17 runs: 2 to 3 s each on 4 vCPUs, summing to 37 s.", "Its runs, timed or not, include those on the perfect crystal, and the semilocal search for the defect's structures."]}}